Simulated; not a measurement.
{"formula": "LaNi4Zn", "space_group": "F-43m", "property": "electric field gradients and quadrupole couplings", "method": {"name": "r²SCAN", "program": "our DFT code", "known_error": "In our tests on 74 crystals, none a known magnet or with a U, 83 quadrupole couplings lay typically 10% from the measured ones, but small ones can be far off, and in four salts with nearly degenerate d orbitals Fe's Mössbauer splittings were mostly 1.6 to 3 times too large."}, "notes": ["The gradients are for atoms at rest. Vzz is the tensor's principal value of largest size. A coupling is the size of eQVzz/h, for the isotope's tabulated quadrupole moment Q (Stone, IAEA, INDC(NDS)-0833, 2021).", "The gradient at Ni is less sure than the known error says. In our repeats of gradients over 0.3 × 10²¹ V/m² that passed our other checks, our DFT code's and VASP's sizes differed by over a quarter at 17 of 48 sites of Ni and 12 of 44 of Ir, against 4% of all others.", "The gradients are those of the magnetic state, whose order, uneven filling of the orbitals or slight distortion can give a site a gradient or an asymmetry that the structure's symmetry forbids. Where it makes a site's atoms differ, the largest is given. An NQR line leaves out the hyperfine field of that order, which would split it."], "caution": "The crystal's structure or ground state is in some doubt; see the notes after the results.", "values": {"sites": {"La": {"Vzz_1e21_V_per_m2": 0.0}, "Ni": {"Vzz_1e21_V_per_m2": -2.37, "asymmetry": 0.0, "Vzz_axis": "along ⟨111⟩", "isotope": "61Ni", "quadrupole_coupling_size_MHz": 9.27, "highest_NQR_line_MHz": 4.64}, "Zn": {"Vzz_1e21_V_per_m2": 0.0}}}, "structure": {"cell": {"a": 7}, "sites": [["La", "4a", 0, 0, 0], ["Ni", "16e", 0.623, 0.623, 0.623], ["Zn", "4c", 0.25, 0.25, 0.25]], "relaxed_in": "r²SCAN", "starting_structure": "a calculated one from the Alexandria database"}, "ground_state": {"method": "r²SCAN", "program": "our DFT code", "energy_above_hull_meV_per_atom": 71, "magnetic_order": "ferromagnetic", "kind_of_order_is_decided_in_this_method": false}, "notes_on_the_results": {"notes": ["Among the atoms of Ni, Vzz lies along 4 different directions.", "By Löwdin's projections, Ni's d orbitals hold 8.89 electrons, and dxy + dx²−y² − (dxz + dyz)/2 − dz² is +0.15, with z along the axis of Vzz. These counts move charge from anions to cations, so they compare only between sites with like neighbours, and to about 0.03 electron. A positive imbalance makes Vzz more positive, but uneven p orbitals, which aren't counted, often outweigh it.", "The remaining notes are on the crystal's structure and ground state.", "The crystal lies 71 meV per atom above another structure of this formula, one built by analogy with a form of LaNi₄Al, in space group Cmmm.", "The magnetic order is undecided, since the lowest states are too close to rank with confidence. DFT often gives a metal weak moments that the real one lacks, so this one's may not be real."]}, "run_times": {"this_property": ["Our DFT code, r²SCAN single point with electric field gradients (6 atoms, 17×17×17 k-mesh, spin-polarised): 44 s on 16 vCPUs (Intel Xeon).", "Our DFT code, r²SCAN single point with electric field gradients (6 atoms, 13×13×13 k-mesh, spin-polarised): 51 s on 4 vCPUs (AMD EPYC).", "Our DFT code, r²SCAN single point (6 atoms, 1,024 k-points, spin-polarised): 82 s on 4 vCPUs (Intel Xeon).", "Together these used 21 vCPU-minutes."]}}